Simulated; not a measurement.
{"formula": "Ni4AuSe8", "space_group": "F-43m", "property": "plasma frequency and Fermi velocity", "method": {"name": "r²SCAN", "program": "The DFT code and BoltzTraP2 26.3.1", "known_error": "In our tests on 28 metals, its plasma frequencies missed the measured ones by 13% in the median and were mostly too high, most of all in the magnets Fe and FeSn, at 1.7 and 2.6 times the measured."}, "notes": ["BoltzTraP2 interpolated the bands from 35 irreducible k-points. The sums over the Fermi surface are at 300 K, without spin–orbit coupling. The plasma frequency is Drude's, unscreened. All electrons are taken to have one mean free path λ, which isn't calculated. Correlations that make electrons heavier are left out."], "values": {"plasma_frequency_eV": 2.54, "rms_fermi_velocity_1e5_m_per_s": 2.82, "resistivity_times_mean_free_path_1e-16_ohm_m2": 22.7}, "structure": {"cell": {"a": 10.15}, "sites": [["Ni", "16e", 0.3785, 0.3785, 0.3785], ["Au", "4a", 0, 0, 0], ["Se", "16e", 0.1417, 0.1417, 0.1417], ["Se", "16e", 0.6129, 0.6129, 0.6129]], "relaxed_in": "r²SCAN", "starting_structure": "a calculated one from the Alexandria database"}, "ground_state": {"method": "r²SCAN", "program": "dft", "energy_above_hull_meV_per_atom": 45, "magnetic_order": "none"}, "notes_on_the_results": {"notes": ["On their own k-mesh, these sums have 0.63 states per eV and atom at the Fermi level."]}, "run_times": {"this_property": ["r²SCAN single point with band energies, 2 runs (13 atoms, 6×6×6 k-mesh): 16 s (bands at 20 k-points) and 20 s (bands at 35 k-points) on 4 vCPUs (AMD EPYC).", "r²SCAN single point with band energies (13 atoms, 6×6×6 k-mesh, bands at 320 k-points): 39 s on 16 vCPUs (AMD EPYC).", "BoltzTraP2, band interpolation and Boltzmann transport, 2 runs (13 atoms, 7 bands): 4 s (20 irreducible k-points) and 4 s (35 irreducible k-points) on 4 vCPUs (AMD EPYC).", "Together these used 13 vCPU-minutes."]}}